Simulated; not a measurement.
{"formula": "InGa2PaBr8", "space_group": "P2/m", "property": "spin–orbit splittings at the band edges", "method": {"name": "r²SCAN with spin–orbit coupling", "program": "dft", "known_error": "In our tests on 11 semiconductors with no atom heavier than tellurium, r²SCAN's split-off energies were typically 5% under the measured ones (in Carrier and Wei, arXiv:cond-mat/0403409), while its gaps are usually too narrow, and its spin splittings have had only one test against measurement (Sakano et al., arXiv:1205.3005)."}, "notes": ["The bands, and so the gap, were made self-consistent with spin–orbit coupling, with no atom moved.", "The crystal has an inversion, which with time reversal keeps every level twofold, so no band's spins are split.", "Coordinates of k are in the reciprocal axes of the conventional cell.", "The remaining notes are on the crystal's structure and ground state.", "Few compounds of Pa have been made, so a missing competing phase is likelier than usual.", "Where empty 5f levels set the gap, that in r²SCAN+rVV10 can be far narrower than a hybrid functional's, and we haven't tested it against measurement.", "With spin–orbit coupling a gap in r²SCAN+rVV10 is usually too narrow, so it needn't be nearer the real one than the gap without."], "structure": {"cell": {"a": 6.634, "b": 9.108, "c": 7.244, "beta": 89.91}, "sites": [["In", "1a", 0, 0, 0], ["Ga", "2l", 0.5, 0.2209, 0.5], ["Pa", "1b", 0, 0.5, 0], ["Br", "2m", 0.2654, 0, 0.3564], ["Br", "2n", 0.2126, 0.5, 0.3161], ["Br", "4o", 0.2456, 0.2843, 0.8656]], "relaxed_in": "r²SCAN+rVV10", "starting_structure": "a calculated one from the Alexandria database"}, "values": {"r²SCAN_gap_without_the_coupling_eV": 0.82, "r²SCAN_gap_with_the_coupling_eV": 0.65, "valence_top_at": "zone-boundary point k = (0.5, 0, 0)", "conduction_bottom_at": "zone-boundary point k = (0, 0, 0.5)", "valence_spin_splitting_meV": 0, "valence_spin_splitting_coefficient_α_eV_Å": 0, "conduction_spin_splitting_meV": 0, "conduction_spin_splitting_coefficient_α_eV_Å": 0}, "ground_state": {"method": "r²SCAN+rVV10", "program": "dft", "energy_above_hull_meV_per_atom": 112, "magnetic_order": "none"}, "notes_on_the_results": {"notes": ["Without the coupling, neither edge is a threefold level that lies clear of the other bands, so no split-off energy is given."]}, "run_times": {"this_property": ["r²SCAN single point, 2 runs (12 atoms): 7 s (24 k-points) and 18 s (90 k-points) on 4 vCPUs (Intel Xeon).", "r²SCAN single point with band energies, 2 runs (12 atoms, 60 k-points): 12 s (bands at 34 k-points) and 13 s (bands at 109 k-points) on 16 vCPUs (Intel Xeon).", "r²SCAN+SOC single point with band energies (12 atoms, 36 k-points, with a search for the band edges over many further k-points): 15 s on 16 vCPUs (Intel Xeon).", "Together these used 12 vCPU-minutes."]}}